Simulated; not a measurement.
{"subject": "Diffusion of one C adatom on bare tetragonal W₂N(001), of the β-Mo₂N type", "series": ["Adatoms on bare tetragonal W₂N(001), of the β-Mo₂N type, in which the adatom changes", "C adatoms on bare faces of compounds and semiconductors, in which the substrate changes"], "substrate": "The cell has W₆₄N₃₂ and one adatom, in 12.10 × 12.10 Å at 90°, and is 21.8 Å high. The slab was cut from the bulk crystal, with 4 atomic layers. The lowest 2 are held at the bulk's places. The best arrangements from annealing with the learned potential PET-MAD-S were at most 0.01 eV lower in DFT. Its lattice constants are r²SCAN+rVV10's. This ordered crystal is a model of the cubic phase, whose N atoms are disordered. So a structure in which the slab's atoms have moved far can count some of that gain as binding. The clean slab was relaxed in each semilocal method, also from one random shake, which found nothing lower by over 0.02 eV.", "method": {"rev-vdW-DF2": "Plane-wave PAW in the DFT code, with a cutoff of 510 eV (the middle of a smooth one), 3 × 3 k-points centred on Γ, Gaussian smearing of 0.15 eV extrapolated to zero, and a dipole correction. Sites and saddles were run without spin, unless a test of each found a lower magnetic state. Each site and saddle is converged to 0.03 eV/Å on DFT's own forces, and each saddle's DFT curvature along its path is negative or nearly zero, unless a doubt says otherwise. Forces had an SCF tolerance of 1e-6 eV an atom, which is looser than the default. Each energy had the default, and the program's search for lower electronic states. In a magnetic slab that search keeps the order of the slab's moments.", "r²SCAN+rVV10": "Converged in the same way in the same cell, with a cutoff of 510 eV. Its points began at rev-vdW-DF2's, and it had no search of its own for other sites or paths.", "RPBE": "Converged in the same way in the same cell, with a cutoff of 510 eV. Its points began at rev-vdW-DF2's, and it had no search of its own for other sites or paths.", "search": "The learned potential PET-MAD-S v1.6.0 and then PET-OMat-S v1.0.0, corrected to this case's 35 rev-vdW-DF2 points, proposed the structures. From 9 unlike places it found 4 sites and traced 11 paths between sites. Exchange with the surface's atoms isn't covered. Every energy here is DFT's, but which sites a saddle joins, and the stability of each point in other directions, rest on that corrected potential.", "left_out": "The energies have no zero-point or thermal part, and no spin–orbit coupling. The cell is neutral, and the surface has no defects but those named."}, "known_errors": ["Against 87 measured barriers on flat faces, mostly of metals, r²SCAN+rVV10's median error is 26% (0.08 eV), more often too high than too low, which misses our mark of 20%. Between cases that share an adatom or a substrate and differ by over 0.1 eV, it has the right order in 169 of 186 pairs, with a mean error of 47% of the mean difference. The measurements have errors too, and those of different laboratories sometimes differ severalfold. Only 9 of them aren't on metals (Ge(001), Si(001), TiO2(110), graphene), and there the median error is 31% (0.09 eV), or 26% in PBEsol.", "Against 26 measured adsorption energies of metal atoms, nearly all on metals, r²SCAN+rVV10's median error is 26% (0.53 eV; always guessing the measured median gives 15%), and it binds too strongly in 21. That misses our mark of 10%.", "A harder search from other starts, begun on another potential, was made for 19 random cases of this sort (4 slower ones, on the less symmetric faces above all, had not ended, and may do worse). It changed 1 of 18 barriers by over 0.03 eV (+0.12 eV), and 3 more had a value in only one of the searches. Rearranged structures are only met by chance, and it met one over 0.1 eV below the usual search's lowest in 4 of those cases. In one its lowest site was 0.1 eV (3%) lower.", "Thicker or wider slabs of this sort weren't tried with an adatom."], "meanings": "An adsorption energy is from the clean slab and the free atom, and is negative where the atom binds. A barrier for hopping is the highest saddle on the lowest route that was found from the adatom's lowest site to a copy of it, less that site's energy. A structure counts as rearranged, and not as a site, if an atom of the slab has left its place, or if the adatom lies over 2 Å below where it would touch the slab from above (by covalent radii).", "doubts": ["Some of these results are doubtful; see the notes after them."], "energies_eV": {"barrier for hopping, in the easiest direction": {"rev-vdW-DF2": 1.467, "r²SCAN+rVV10": 1.227, "RPBE": 1.124}, "adsorption energy": {"rev-vdW-DF2": -7.937, "r²SCAN+rVV10": -7.879, "RPBE": -7.393}, "adsorption energy in the rearranged structure": {"rev-vdW-DF2": -8.155}}, "agreement_between_methods": ["The barrier for hopping spans 0.343 eV among these 3 methods, or 27% of their mean size.", "The adsorption energy spans 0.544 eV among these 3 methods, or 7% of their mean size.", "They agree on the sign of each energy that more than one of them gives."], "rates_per_second": {"about": "At 25, 100, 250 and 400 °C, for crossing one copy of that saddle from the site that its barrier counts from, by transition-state theory with no tunnelling or recrossing. Every method takes rev-vdW-DF2's prefactors, which treat the adatom alone, on a held slab, as a quantum harmonic oscillator. The prefactors haven't been checked against measurements, and an error of 0.1 eV in a barrier changes a rate 49-fold at 25 °C and 5.6-fold at 400 °C.", "hopping, in the easiest direction": {"prefactor": "7.6e12, 7.7e12, 7.8e12, 7.9e12 (from vibrations of 11.2, 14.3 and 18.4 THz at the site, and 18.6 and 19.7 THz across the saddle)", "rev-vdW-DF2": "1.2e-12, 1.2e-7, 5.8e-2, 8.2e1", "r²SCAN+rVV10": "1.4e-8, 2.1e-4, 1.2e1, 5.1e3", "RPBE": "7.6e-7, 5.1e-3, 1.2e2, 3.0e4", "fastest_over_slowest": "6.3e5, 4.3e4, 2.0e3, 3.7e2"}}, "routes_in_rev-vdW-DF2": {"barrier for hopping, in the easiest direction": "Routes of this height span the whole plane. On the corrected potential one of them has 4 moves, of 0.1, 2.6, 2.6 and 0.1 Å, and advances by (3.0, 3.0) Å. A move of under 0.3 Å is the surface's own rearrangement, such as a dimer's flip."}, "sites_and_saddles_in_rev-vdW-DF2": {"lowest site": {"nearest_neighbours_A": "2 W at 2.11, 2 W at 2.19, 1 W at 2.44", "height_over_the_clean_slab's_outermost_atom_A": 0.34, "most_displaced_atom_of_the_slab": "W, by 0.12 Å", "adatom's_Bader_charge_e": -1.34, "adatom's_Hirshfeld_moment_muB": 0.0, "change_in_the_work_function_eV": 0.04, "atoms_around_the_adatom_A": "C 0.00 0.00 0.00; W -1.43 1.43 -0.59; W 1.43 -1.43 -0.59; W 1.48 1.48 -0.63; W -1.48 -1.48 -0.63; W 0.00 0.00 -2.44; N 0.00 3.08 -0.38; N 0.00 -3.08 -0.38; N -3.08 0.00 -0.37; N 3.08 0.00 -0.37; N -1.52 1.52 -2.62; N 1.52 -1.52 -2.62; W -3.02 0.00 -2.56; W 3.02 0.00 -2.56; W 0.00 3.02 -2.56; W 0.00 -3.02 -2.56"}, "saddle of the hop": {"energy_over_the_lowest_site_eV": 1.467, "nearest_neighbours_A": "1 W at 1.94, 1 W at 1.96", "height_over_the_clean_slab's_outermost_atom_A": 0.94, "most_displaced_atom_of_the_slab": "N, by 1.79 Å, with its neighbours 1 W at 1.87, 1 W at 1.90 Å", "adatom's_Bader_charge_e": -1.05, "adatom's_Hirshfeld_moment_muB": 0.0, "change_in_the_work_function_eV": 0.3, "adatom's_rough_share_of_the_motion_along_the_path": 0.87, "atoms_around_the_adatom_A": "C 0.00 0.00 0.00; W -1.35 -0.51 -1.29; W 1.57 -0.33 -1.14; W -1.39 2.37 -1.22; W 0.11 0.93 -3.04; W 1.60 2.45 -1.32; N -3.00 0.93 -1.00; N 3.22 0.97 -0.94; N 0.10 -3.59 0.07; N 1.60 -0.63 -3.23; W 0.09 -2.12 -3.07; N 0.08 3.95 -0.97; W -1.35 -3.80 -1.10; W 1.50 -3.71 -1.21"}, "other site 1": {"energy_over_the_lowest_site_eV": 0.929, "nearest_neighbours_A": "1 N at 1.32, 1 W at 1.98, 1 W at 2.34, 1 W at 2.35", "height_over_the_clean_slab's_outermost_atom_A": 0.83, "most_displaced_atom_of_the_slab": "N, by 1.16 Å, with its neighbours 1 C at 1.32, 1 W at 1.97 Å", "adatom's_Bader_charge_e": -0.28, "adatom's_Hirshfeld_moment_muB": 0.0, "change_in_the_work_function_eV": 0.03, "atoms_around_the_adatom_A": "C 0.00 0.00 0.00; N -0.93 0.93 0.10; W 1.13 -1.13 -1.16; W 1.00 1.83 -1.06; W -1.84 -1.01 -1.06; W -2.00 2.00 -1.17; W -0.45 0.45 -3.11; N 1.07 1.95 -3.09; N -1.95 -1.08 -3.09; N 2.64 -2.64 -0.83; W 2.57 0.41 -2.84; W -0.41 -2.57 -2.84"}, "rearranged structure": {"energy_over_the_lowest_site_eV": -0.218, "nearest_neighbours_A": "2 W at 2.14, 1 W at 2.17, 1 W at 2.18, 1 W at 2.28", "height_over_the_clean_slab's_outermost_atom_A": 0.09, "most_displaced_atom_of_the_slab": "N, by 3.42 Å, with its neighbours 1 W at 1.97, 1 W at 2.16, 1 W at 2.17 Å", "adatom's_Bader_charge_e": -1.51, "adatom's_Hirshfeld_moment_muB": 0.0, "change_in_the_work_function_eV": 0.07, "atoms_around_the_adatom_A": "C 0.00 0.00 0.00; W -1.31 -1.67 -0.30; W 1.48 1.51 -0.35; W -1.55 1.45 -0.45; W 1.50 -1.50 -0.49; W -0.06 -0.02 -2.28; N 1.47 1.49 -2.37; N -1.57 -1.53 -2.34; N -0.35 -3.35 0.66; W -0.04 3.01 -2.10; W 3.01 0.00 -2.11; W -3.08 -0.04 -2.09; W -0.01 -3.01 -2.23"}}, "clean_surface": {"work_function_eV": {"rev-vdW-DF2": 4.22, "r²SCAN+rVV10": 3.87, "RPBE": 3.7}, "top_layer's_d_band_centre_from_the_Fermi_level_eV": {"rev-vdW-DF2": {"W": -0.22}}, "largest_Hirshfeld_moment_of_an_atom_muB": {"rev-vdW-DF2": 0.0, "r²SCAN+rVV10": 0.42, "RPBE": 0.0}}, "free_atom": {"moment_muB": {"rev-vdW-DF2": 2.0, "r²SCAN+rVV10": 2.0, "RPBE": 2.0}}, "notes_on_the_results": {"doubts": ["The search met a structure in which the atom has gone beneath the surface, or displaced or reacted with its atoms, and which is 0.22 eV lower in rev-vdW-DF2. So any barriers are those of a metastable adatom, and the barrier to that structure, which wasn't calculated, may be lower.", "The clean slab is magnetic in r²SCAN+rVV10 (up to 0.42 μB on an atom), but not in rev-vdW-DF2 and RPBE. That magnetism may be an error of the functional, which its values then carry."]}, "run_times": ["r²SCAN+rVV10 relaxation of a clean slab (96 atoms): 4,241 s on 16 vCPUs (AMD EPYC).", "rev-vdW-DF2 relaxation of a clean slab, 2 runs (96 atoms): 83 to 609 s each on 16 vCPUs (AMD EPYC).", "search for sites and paths on the learned potential PET-MAD-S v1.6.0 (97 atoms): 1,409 s on 8 vCPUs (AMD EPYC).", "rev-vdW-DF2 single points that steer the search in the DFT code, 5 runs (97 atoms): 163 to 425 s each on 16 vCPUs (AMD EPYC, Intel Xeon).", "search for sites and paths on the learned potential PET-OMat-S v1.0.0, corrected to the DFT points so far, 3 runs (97 atoms): 347 to 569 s each on 8 vCPUs (AMD EPYC, Intel Xeon).", "rev-vdW-DF2 points that settle a minimum, and its search for lower states, in the DFT code, 3 runs (97 atoms): 577 to 776 s each on 16 vCPUs (AMD EPYC, Intel Xeon).", "rev-vdW-DF2 points that settle a saddle, and its search for lower states, in the DFT code, 2 runs (97 atoms): 700 to 1,441 s each on 16 vCPUs (AMD EPYC, Intel Xeon).", "rev-vdW-DF2 single point of a clean slab, with the search for lower states, in the DFT code (96 atoms): 494 s on 16 vCPUs (AMD EPYC).", "rev-vdW-DF2 states of a free atom in the DFT code (1 atoms): 228 s on 8 vCPUs (AMD EPYC 9755).", "rev-vdW-DF2 single points for the adatom's vibrations in the DFT code, 2 runs (97 atoms): 337 to 666 s each on 16 vCPUs (AMD EPYC, Intel Xeon).", "r²SCAN+rVV10 single point of a clean slab, with the search for lower states, in the DFT code (96 atoms): 2,862 s on 16 vCPUs (AMD EPYC).", "r²SCAN+rVV10 states of a free atom in the DFT code (1 atoms): 70 s on 8 vCPUs (Intel Xeon).", "r²SCAN+rVV10 points that settle a minimum, and its search for lower states, in the DFT code (97 atoms): 2,014 s on 32 vCPUs (AMD EPYC).", "r²SCAN+rVV10 points that settle a saddle, and its search for lower states, in the DFT code (97 atoms): 2,710 s on 32 vCPUs (Intel Xeon).", "RPBE relaxation of a clean slab, 2 runs (96 atoms): 103 to 472 s each on 16 vCPUs (AMD EPYC).", "RPBE single point of a clean slab, with the search for lower states, in the DFT code (96 atoms): 574 s on 16 vCPUs (AMD EPYC).", "RPBE states of a free atom in the DFT code (1 atoms): 128 s on 8 vCPUs (AMD EPYC 9755).", "RPBE points that settle a minimum, and its search for lower states, in the DFT code (97 atoms): 1,030 s on 16 vCPUs (AMD EPYC).", "RPBE points that settle a saddle, and its search for lower states, in the DFT code (97 atoms): 1,486 s on 16 vCPUs (Intel Xeon)."]}